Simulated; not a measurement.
{"formula": "Sr3Ag4In4", "space_group": "Immm", "property": "optical response and colour of a metal", "method": {"name": "r²SCAN", "program": "dft", "known_error": "In our tests on 21 metals, its reflectance near 633 nm missed the measured one by 4 percentage points in the median, but by 19 to 28 in copper, TiN and AuAl₂, and in an earlier test by 38 in VN."}, "notes": ["The spectrum is that of independent particles, without local fields or spin–orbit coupling. The free electrons' damping isn't calculated, but taken as 0.1 eV. The transitions between bands are smeared by 0.1 eV, and their lifetimes, which would smooth peaks and dips, are left out.", "A reflectance is a flat surface's at normal incidence, and the colour is that of its mirror reflection in daylight. They and ε are means over polarisations. The film is free-standing and has that mean ε, and the sunlight is AM1.5G. The sphere is far smaller than the wavelength, and a value for a range is a mean over photon energy.", "r²SCAN puts the filled d bands of Ag too high, so any transitions from them begin too low, in a true metal by some tenths of an eV.", "The lowest plasmon is taken as the first energy at which ε₁ rises through zero with an ε₂ under 2, or under 5 if that zero is sharp. The strongest peak of energy loss can lie far higher. Over 8 eV ε₁ often grazes zero, so the plasmon can be many eV wide, and another zero could have counted. Its energy hasn't been tested against measurement."], "caution": "The crystal's structure or ground state is in some doubt; see the notes after the results.", "structure": {"cell": {"a": 4.327, "b": 4.708, "c": 29.553}, "sites": [["Sr", "2a", 0, 0, 0], ["Sr", "4j", 0.5, 0, 0.3517], ["Ag", "4i", 0, 0, 0.4527], ["Ag", "4j", 0.5, 0, 0.1899], ["In", "4i", 0, 0, 0.2525], ["In", "4j", 0.5, 0, 0.096]], "relaxed_in": "r²SCAN", "starting_structure": "a calculated one from the Alexandria database"}, "values": {"unscreened_plasma_energy_of_free_electrons_eV": 4.58, "least_unscreened_plasma_energy_over_polarisations_eV": 3.55, "polarisation_of_plasmon_and_onset": "along a", "lowest_plasmon_eV": 10.12, "interband_onset_eV": null, "reflectance_percent": {"450 nm": 50, "550 nm": 69, "633 nm": 76, "650 nm": 77}, "permittivity_at_633_nm": {"ε1": -13, "ε2": 7.3}, "interband_ε2": {"0.5 eV": 96, "0.75 eV": 45, "1 eV": 28, "1.25 eV": 21, "1.5 eV": 18, "2 eV": 6.6, "3 eV": 4.5, "5 eV": 3.6}, "plasmonic_quality_−ε1/ε2_at_633_nm": 1.7, "colour_CIELAB": {"L*": 86, "a*": -1, "b*": 17, "C*": 17}, "sunlight_absorbed_by_an_opaque_piece_percent": 28, "daylight_through_a_10_nm_film_percent": 49, "width_of_hyperbolic_range_eV": 0.0, "absorption_of_a_small_sphere_in_water_um2_per_um3": {"400 to 700 nm": 36, "700 to 1350 nm": 4.1}, "mean_interband_ε2_from_800_to_2500_nm": 35}, "ground_state": {"method": "r²SCAN", "program": "dft", "energy_above_hull_meV_per_atom": 63, "magnetic_order": "none"}, "notes_on_the_results": {"notes": ["The free electrons' plasma energy is 4.58 eV (5.2 along a, 4.9 along b and 3.6 along c). The plasmon is given for light polarised along a, where the crystal conducts best. That polarisation's ε₁ first rises through zero at 3.22 eV, but with an ε₂ of 5.9 that is too damped to count as a plasmon. The lowest zero that is sharp, or has little loss, is the plasmon at 10.12 eV.", "Up to 8 eV, the mean ε₂ of the transitions between bands has a local peak of 7.6 at 3.5 eV. For light polarised along a, the ε₂ of the transitions between bands is already over 1 at 0.3 eV, the lowest energy that is looked at, so no onset is given. A clear window, in which it stays under 1 just above the plasmon, is looked for only where the plasmon lies under 5 eV.", "At 633 nm, by axis, ε is −7.0 + 5.2i along a, −19 + 11i along b and −12 + 6.0i along c. Depending on the polarisation, it reflects 68% along a, 81% along b and 79% along c, a contrast of 14 points by the unrounded values.", "Between 0.5 and 5 eV, a small sphere of it in water absorbs with its most prominent peak at 3.20 eV, where its cross-section for each volume is 60 μm² per μm³ and ε is −3.7 + 3.1i for the polarisation that absorbs most. By 5 eV that cross-section has risen further, to 97. The sphere's plasmon needs ε₁ near −3.5 and a small ε₂.", "From 2.81 eV to 3.47 eV, ε₁ is negative for one polarisation and positive for another. But to count as hyperbolic it has to be larger in size than ε₂ in both, and no such range is 0.05 eV wide. Within that stretch it comes nearest at 3.20 eV, where ε is −0.05 + 5.7i along a, −3.7 + 3.1i along b and 2.9 + 6.3i along c.", "The remaining notes are on the crystal's structure and ground state.", "Another structure of this formula, one from Alexandria in space group Immm too but with its atoms arranged differently, lies 21 meV per atom below the crystal."]}, "run_times": {"this_property": ["r²SCAN single point with independent-particle optics (11 atoms, 200 k-points, 181 bands, k·p interpolation between the k-points): 3.9 min on 4 vCPUs (Intel Xeon)."]}}